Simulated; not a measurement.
{"formula": "MnTi4N5", "space_group": "I4/m", "property": "magnetic moments under pressure", "method": {"name": "r²SCAN, from cells of slightly less and more volume with the shape and atoms relaxed, at 0 K", "program": "dft", "known_error": "In our tests of r²SCAN on three strongly magnetic metals, the net moment's fall with pressure was within 12% of the measured one in two of them, but three times too small in YFe₂, and in 29 crystals whose d ln m/d ln V was 1 or more, another meta-GGA found no magnetic order in half, and typically differed by a factor of two in the rest."}, "notes": ["The remaining notes are on the crystal's structure and ground state.", "r²SCAN can give a metal moments that are too large, or that the real one lacks, and can choose the wrong order."], "structure": {"cell": {"a": 6.726, "c": 4.213}, "sites": [["Mn", "2a", 0, 0, 0], ["Ti", "8h", 0.1995, 0.3937, 0], ["N", "2b", 0, 0, 0.5], ["N", "8h", 0.1001, 0.6947, 0]], "relaxed_in": "r²SCAN", "starting_structure": "a calculated one from the Alexandria database"}, "values": {"log_moment_slope_with_log_volume": 0.64, "hydrostatic_bulk_modulus_GPa": 264}, "ground_state": {"method": "r²SCAN", "program": "dft", "energy_above_hull_meV_per_atom": 21, "magnetic_order": "antiferromagnetic"}, "notes_on_the_results": {"notes": ["With 2% less and more volume (steps of 0.02 in ln V), and the shape and atoms relaxed, in the same magnetic order, the pressure changes by +5.50 and −5.07 GPa, which is a bulk modulus of 264 GPa. Each 1% of volume changes a by 0.34% and c by 0.32%.", "The integral of the spin density's size, which is 0.45 μB per atom, changes by −1.30% when squeezed and by +1.26% when stretched, so d ln m/d ln V is 0.64."]}, "run_times": {"this_property": ["r²SCAN relaxation in a fixed cell, 7 runs (20 atoms, 576 k-points, spin-polarised): from 32 s (4 steps) to 2.3 min (3 steps) on 16 vCPUs, summing to 9.4 min."]}}